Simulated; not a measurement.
{"reaction": "POCl3 → PCl3 + O", "what": "Loss of O from phosphoryl chloride as an atom, in the gas", "about": "Each species is calculated as one uncharged molecule in vacuum, in its lowest form found, whatever its form in a real solid, liquid or vapour. Molecules are chosen to fill series, and some have never been made.", "series": ["Loss of O from MOCl3 as an atom, in the gas"], "method": {"program": "The DFT code, in Gaussian basis sets, with all electrons and scalar relativity (X2C).", "structures": "Shapes, conformers and spins were searched with the learned potential OrbMol-v2. The lowest few of each spin were then relaxed in PBE0-D3(BJ), which also gave the harmonic vibrations. That used x2c-TZVPPall on C and H, and the energies' basis on other atoms.", "energies": "Single points on those structures, each with a search for lower electronic states, in x2c-TZVPPall (quadruple zeta from K on) with added diffuse functions, and with no counterpoise correction. Open shells are unrestricted, and so is a singlet where that lowers it. Each species has the spin that is lowest in ωB97M-V, which is the main method. ωB97M(2) is a double hybrid.", "CCSD(T)": "On restricted Hartree–Fock orbitals, in x2c-TZVPPall, plus MP2's change on going to x2c-QZVPPall with added diffuse functions. Hf to Hg instead have cc-pwCVTZ-PP and cc-pwCVQZ-PP, with core potentials. The valence is correlated, with any shells just under it, and the rest is frozen. It isn't extrapolated to a complete basis.", "thermal_terms": "An ideal gas at 1 bar, of rigid rotors with PBE0-D3(BJ)'s unscaled harmonic vibrations. The entropy of modes under about 100 cm⁻¹ is damped by Grimme's formula. Only one conformer counts, so entropies and free energies of floppy molecules are rough. All the methods share these terms, and the spin–orbit shift.", "charges_and_bond_orders": "Intrinsic charges and spin populations come from the DFT code's own form of intrinsic atomic orbitals, and bond orders are Wiberg–Mayer indices in similar orbitals.", "spin_orbit_coupling": "Only degenerate radicals' first-order lowering is counted, from their PBE0 orbitals, or for a free atom from the DFT code's built-in PBE atom."}, "check_against_measurements": "This reaction counts as unchecked, as the check had too few cases like it. On 36 measured main-group bond enthalpies (nearly all to H, halogens or alkyls, and none of them to Ga or In), ωB97M-V is off by a mean of 10 kJ/mol (3.1%), and passes the marks that were set beforehand.", "check_of_the_search": "Of 139 random reactions that were searched again, with 2.5 times the effort and other random starts, 0 of 263 species and 2 of 32 saddles came out over 4 kJ/mol lower. The largest fall in a barrier was 41 kJ/mol (13%). The reaction enthalpies moved by a mean of 0.1 kJ/mol (0.04%). That leaves out 1 whose repeat hadn't ended.", "products_less_reactants": {"enthalpy_at_298_K_kJ_per_mol": {"ωB97M-V": 505.7, "PBE0-D3(BJ)": 503.5, "r²SCAN-D4": 521.8, "ωB97M(2)": 511.8, "CCSD(T)": 507.2}, "agreement": "The 5 values agree on its sign. They span 18 kJ/mol, or 4% of ωB97M-V's.", "its_parts_kJ_per_mol": {"ωB97M-V electronic energy": 514.5, "spin–orbit shift": -0.9, "PBE0-D3(BJ) zero-point energy": -12.9, "heating to 298 K": 4.9}, "PBE0-D3(BJ)_entropy_at_298_K_J_per_mol_K": 148, "ωB97M-V_Gibbs_energy_at_1_bar_kJ_per_mol": {"298 K": 461, "500 K": 431, "700 K": 401}, "D3(BJ)_dispersion's_part_of_PBE0's_value_kJ_per_mol": 4.3}, "the_broken_bond_in_PBE0-D3(BJ)": {"ligand": "O", "distances_Å": {"P–O": 1.451}, "bond_order": 1.36, "relaxed_force_constant_N_per_m": 1101, "ligand's_intrinsic_charge_e": -0.87, "ligand's_Bader_charge_e": -1.42, "electronic_energy_to_part_the_unrelaxed_fragments_kJ_per_mol": 520, "their_relaxation_afterwards_kJ_per_mol": {"the rest": -10, "the ligand": 0}}, "ceilings_on_the_rate": {"method": "A rough ceiling, as no path was searched: the equilibrium constant, times the rate at which the two products would rejoin if every collision of hard spheres 5 Å across did so, and at most kT/h. A barrier to rejoining, a change of spin or the need to line up makes the real rate lower, perhaps by powers of ten. It's the forward rate alone, in the high-pressure limit, so a small molecule at a reactor's pressure can be far slower, and a surface far faster. The rates aren't checked against measurements, and an error of 10 kJ/mol changes one 8-fold at 300 °C. The methods share their entropies, whose error can be tenfold too, and isn't in the spread.", "200 °C": {"log10_of_the_rate_per_s": {"ωB97M-V": -38.0, "PBE0-D3(BJ)": -37.8, "r²SCAN-D4": -39.8, "ωB97M(2)": -38.7, "CCSD(T)": -38.2}, "spread_across_methods_in_powers_of_ten": 2.0, "in_ωB97M-V": {"set_by": "the products' parting", "ΔH_kJ_per_mol": 507, "log10_of_the_prefactor_of_exp(−ΔH/RT)_per_s": 17.9}}, "300 °C": {"log10_of_the_rate_per_s": {"ωB97M-V": -28.3, "PBE0-D3(BJ)": -28.1, "r²SCAN-D4": -29.8, "ωB97M(2)": -28.9, "CCSD(T)": -28.5}, "spread_across_methods_in_powers_of_ten": 1.7, "in_ωB97M-V": {"set_by": "the products' parting", "ΔH_kJ_per_mol": 507, "log10_of_the_prefactor_of_exp(−ΔH/RT)_per_s": 17.9}}, "400 °C": {"log10_of_the_rate_per_s": {"ωB97M-V": -21.5, "PBE0-D3(BJ)": -21.3, "r²SCAN-D4": -22.7, "ωB97M(2)": -22.0, "CCSD(T)": -21.6}, "spread_across_methods_in_powers_of_ten": 1.4, "in_ωB97M-V": {"set_by": "the products' parting", "ΔH_kJ_per_mol": 507, "log10_of_the_prefactor_of_exp(−ΔH/RT)_per_s": 17.9}}}, "species": [{"species": "POCl3", "name": "phosphoryl chloride", "formula": "Cl3OP", "spin": "singlet", "starts_relaxed": {"by the learned potential": 16, "by DFT, until clearly higher": 3}, "in_PBE0-D3(BJ)": {"bonds_to_the_centre": [{"ligand": "O", "count": 1, "distances_Å": {"P–O": 1.451}, "bond_order": 1.36, "relaxed_force_constant_N_per_m": 1101, "ligand's_intrinsic_charge_e": -0.87}, {"ligand": "Cl", "count": 3, "distances_Å": {"P–Cl": 1.998}, "bond_order": 0.83, "relaxed_force_constant_N_per_m": 298, "ligand's_intrinsic_charge_e": -0.23}], "angles_degrees": {"Cl–P–Cl": [104], "Cl–P–O": [115]}, "centre's_charge_e": {"intrinsic": 1.56, "Bader": 3.17}, "dipole_moment_D": 2.46, "highest_filled_level_eV": -9.48, "orbital_gap_eV": 7.48, "zero_point_energy_kJ_per_mol": 25.8, "entropy_at_298_K_J_per_mol_K": 325, "strongest_harmonic_infrared_bands_[cm⁻¹,km/mol]": [[331, 20], [484, 13], [594, 440], [1339, 143]], "atoms_Å": "P 0.000 0.000 0.000; O 1.058 -0.794 -0.596; Cl 0.427 1.940 0.218; Cl -0.545 -0.573 1.835; Cl -1.717 0.010 -1.022"}}, {"species": "PCl3", "name": "phosphorus trichloride", "formula": "Cl3P", "spin": "singlet", "starts_relaxed": {"by the learned potential": 16, "by DFT, until clearly higher": 3}, "in_PBE0-D3(BJ)": {"bonds_to_the_centre": [{"ligand": "Cl", "count": 3, "distances_Å": {"P–Cl": 2.048}, "bond_order": 0.94, "relaxed_force_constant_N_per_m": 245, "ligand's_intrinsic_charge_e": -0.24}], "angles_degrees": {"Cl–P–Cl": [101]}, "centre's_charge_e": {"intrinsic": 0.71, "Bader": 1.65}, "dipole_moment_D": 0.5, "highest_filled_level_eV": -8.23, "orbital_gap_eV": 6.86, "zero_point_energy_kJ_per_mol": 12.9, "entropy_at_298_K_J_per_mol_K": 312, "strongest_harmonic_infrared_bands_[cm⁻¹,km/mol]": [[258, 1], [506, 293], [519, 27]], "atoms_Å": "P 0.000 0.000 0.000; Cl 1.656 -1.009 -0.658; Cl 0.796 1.861 0.313; Cl -0.116 -0.686 1.926"}}, {"species": "O", "name": "oxygen atom", "formula": "O", "smiles": "[O]", "spin": "triplet", "⟨S²⟩_in_ωB97M-V": 2.004}], "run_times": ["search over shapes, conformers and spins, with the learned potential OrbMol-v2, 2 runs (4 to 5 atoms): 16 to 18 s each on 4 vCPUs (AMD EPYC).", "PBE0-D3(BJ) relaxations and vibrations, in the DFT code, 3 runs (1 to 5 atoms): 5 to 116 s each on 4 vCPUs (AMD EPYC, Intel Xeon).", "single points in four functionals, with PBE0's charges and bond orders, in the DFT code, 3 runs (1 to 5 atoms): 4 to 39 s each on 4 vCPUs (AMD EPYC).", "CCSD(T) in a triple-zeta basis, and MP2 in a quadruple-zeta one, in the DFT code, 2 runs (4 to 5 atoms): 8 to 20 s each on 8 vCPUs (AMD EPYC).", "CCSD(T) in a triple-zeta basis, and MP2 in a quadruple-zeta one, in the DFT code (1 atoms): 4 s on 4 vCPUs (AMD EPYC).", "PBE0-D3(BJ) single points of the two unrelaxed fragments, in the DFT code (4 atoms): 9 s on 4 vCPUs (AMD EPYC)."]}